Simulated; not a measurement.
{"formula": "FeV2O4", "space_group": "Fd-3m", "property": "the elastic constants, and the bulk, shear and Young's moduli", "method": {"name": "small strains, starting from the crystal as relaxed in revTPSS", "program": "VASP 6.6.1", "run_in": "revTPSS", "as_run": ["VASP strained the relaxed crystal, in revTPSS."], "in_general": "The cell is strained slightly along each independent direction, its atoms are relaxed, and the elastic constants are read from the stresses, in the ground state's own method and magnetic order. The moduli are Hill's means for a dense polycrystal at 0 K. They say how a perfect crystal gives at first, and nothing of when it yields or breaks. Our DFT code, VASP or ABINIT gives the forces and stresses, and our own scripts fit the constants to them. Outside our DFT code they also relax the atoms, and they correct VASP's stress for its cutoff.", "caveats": ["The ground state's runs didn't search the filling of the open d or f shell, so a state of lower energy, perhaps with a gap, may have been missed."]}, "notes": ["VASP strained the relaxed crystal, in revTPSS."], "structure": {"origin_choice": 2, "cell": {"a": 8.411}, "sites": [["Fe", "8a", 0.125, 0.125, 0.125], ["V", "16d", 0.5, 0.5, 0.5], ["O", "32e", 0.2603, 0.2603, 0.2603]], "relaxed_in": "revTPSS", "starting_structure": "a measured one from the Crystallography Open Database"}, "values": {"bulk_modulus_in_GPa": null, "shear_modulus_in_GPa": null, "Young's_modulus_in_GPa": null}, "notes_on_the_results": {"notes": ["Stiffness: no result. A strained cell's calculation didn't finish."]}, "run_times": {"this_calculation": ["The learned potential PET-OMat, finite-difference Hessian to precondition DFT's relaxation (14 atoms): 11 s on 4 vCPUs (AMD EPYC).", "VASP, revTPSS relaxation in a fixed cell for the elastic constants, with its SCF unconverged (14 atoms, 10×10×10 k-mesh, spin-polarised): 4.5 h on 32 vCPUs (Intel Xeon).", "VASP, check of an input that wasn't run for the elastic constants, unfinished: 2 s on 32 vCPUs (AMD EPYC).", "VASP, revTPSS relaxation in a fixed cell for the elastic constants, unfinished (14 atoms, 10×10×10 k-mesh, spin-polarised): 5.0 h on 32 vCPUs (AMD EPYC).", "Together these used 305 vCPU-hours."]}}